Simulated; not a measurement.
{"formula": "Fe3Pt2", "space_group": "I4/mmm", "property": "orbital make-up of the electronic states", "method": {"name": "r²SCAN, with Löwdin's projections of the states", "program": "our DFT code", "known_error": "In our tests on 61 crystals, our DFT code and VASP agreed within 0.05 eV on a centre and 1 point on a share nine times in ten, but another choice of orbitals often changes a share by 10 to 60% of itself, and typically moves a centre by 0.1 eV, or by 0.3 for an early metal's d and 0.7 for a metal's p."}, "notes": ["Our DFT code projects the states on free atoms' orbitals, made orthogonal by Löwdin's method, and our own script averages over energy, so counts and shares are approximate.", "A shell's centre is the mean energy of the middle 80% of its filled states, over all its element's atoms, and its marks are the means around their 10% and 90% points. Its count includes its share of the bonds, so a formally empty shell has one too.", "Energies are from the Fermi level, and states are counted down to −12 eV. A shell may have gaps between its marks, so its centre is a mean and needn't be a level. Weight in a distant band can pull a mark far out, and the centre too.", "Densities of states are of both spins, and are converged to about 5%, except beside narrow peaks and in dips. Those at the Fermi level are averaged over about 0.1 eV, so beside a steep edge they take in its tail.", "The rest of the states lies in shells that aren't named, such as most elements' outer s, or in no orbital, as between the atoms. Most metals' empty p shells aren't projected on, so their neighbours' counts and shares take in part of that weight.", "These states are calculated without spin–orbit coupling, which would split Pt 5d.", "The remaining notes are on the crystal's structure and ground state.", "r²SCAN puts the magnetic metals Cr, Fe and Co too low in energy beside many of their compounds, so one that has been made can seem unstable, most of all where that element is among its competing phases.", "r²SCAN can give a metal moments that are too large, or that the real one lacks, and can choose the wrong order."], "values": {"filled_shells": {"Fe 3d": {"electrons_per_atom": 6.6, "centre_eV": -3.37, "lower_mark_eV": -5.5, "upper_mark_eV": -1.1}, "Pt 5d": {"electrons_per_atom": 9.0, "centre_eV": -3.94, "lower_mark_eV": -6.2, "upper_mark_eV": -1.6}}, "states_at_the_fermi_level_per_eV_per_atom": 0.55, "mean_states_per_eV_per_atom_in_ranges_from_the_fermi_level": {"−1.5 to 0 eV": 0.69, "−0.3 to 0 eV": 0.53, "0 to 0.3 eV": 0.74, "0 to 1.5 eV": 0.9}, "shares_at_the_fermi_level_percent": {"Fe 3d": 70, "Pt 5d": 13, "the rest": 17}, "states_at_the_fermi_level_per_eV_per_atom_of_its_element": {"Fe 3d": 0.63, "Pt 5d": 0.18}}, "structure": {"cell": {"a": 2.747, "c": 18.068}, "sites": [["Fe", "2a", 0, 0, 0], ["Fe", "4e", 0, 0, 0.2039], ["Pt", "4e", 0, 0, 0.3954]], "relaxed_in": "r²SCAN", "starting_structure": "a calculated one from the Alexandria database"}, "ground_state": {"method": "r²SCAN", "program": "our DFT code", "energy_above_hull_meV_per_atom": 26, "magnetic_order": "ferromagnetic"}, "notes_on_the_results": {"notes": ["Within 1.5 eV of the Fermi level the density of states, per eV and atom and averaged over about 0.1 eV, is highest (1.28) at −1.45 eV. Within 1.5 eV of the Fermi level it is lowest (0.39) at −0.35 eV.", "The remaining notes are on the crystal's structure and ground state.", "Another structure of this formula, one built by analogy with a form of Fe₃Ni₂, in space group P4/mmm, lies 10 meV per atom below the crystal."]}, "run_times": {"this_property": ["Our DFT code, r²SCAN single point with density of states (5 atoms, 13×13×13 k-mesh, 24×24×24 k-mesh for the density of states, spin-polarised): 41 s on 16 vCPUs (AMD EPYC)."]}}